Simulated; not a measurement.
{"material": "amorphous Hf₆₉Nb₂₅Bi₆ oxide", "nominal_atomic_percent": {"Bi": 1.94, "Hf": 22.29, "Nb": 8.08, "O": 67.69}, "how_its_cells_were_made": "The learned potential PET-MAD-S 1.6 cooled 6 melts of about 99 atoms (starting temperature 4200 to 4500 K) at 92 to 98 K/ps, with its pressure corrected to DFT's, to 45% of their starting temperature, and then to 300 K in a few ps. VASP, in r²SCAN+rVV10 without spin, then relaxed each glass's atoms and volume at 0 K. Springs kept the hot anions from pairing. So fast a quench leaves more disorder than a real glass has, and the composition may really crystallise or unmix.", "cell": "Number 2 of 6. One cell's values scatter about the glass's.", "atoms_in_the_cell": {"Bi": 2, "Hf": 22, "Nb": 8, "O": 67}, "structure": {"method": "A learned potential's quench, last relaxed in r²SCAN+rVV10 by our DFT code.", "cubic_cell_side_angstrom": 10.819, "positions_angstrom": {"Bi": [[9.27, 8.13, 9.15], [10.61, 10.38, 1.15]], "Hf": [[0.2, 5.19, 5.45], [7.6, 10.44, 4.06], [5.82, 6.65, 3.58], [7.77, 1.6, 1.79], [3.6, 2.44, 7.05], [1.96, 6.17, 8.95], [3.4, 4.43, 3.93], [0.45, 3.52, 2.43], [6.57, 8.34, 7.0], [8.34, 4.53, 1.47], [0.69, 6.88, 1.01], [0.12, 3.58, 8.27], [2.09, 1.97, 9.91], [3.27, 9.49, 7.25], [6.03, 9.72, 10.0], [9.52, 2.15, 5.13], [6.2, 2.75, 4.49], [7.21, 0.89, 7.2], [4.64, 5.86, 6.52], [0.04, 0.29, 8.13], [3.89, 4.87, 0.72], [5.73, 2.37, 10.15]], "Nb": [[2.88, 9.58, 10.34], [8.03, 8.21, 1.87], [8.07, 5.19, 6.82], [2.86, 8.03, 3.85], [10.75, 8.95, 5.59], [3.06, 1.74, 2.12], [6.19, 6.04, 9.77], [1.95, 0.3, 4.71]], "O": [[1.34, 9.97, 6.64], [1.63, 2.17, 7.71], [10.01, 3.72, 3.96], [1.66, 4.06, 9.62], [10.01, 9.25, 7.43], [6.84, 2.15, 8.61], [0.72, 7.31, 5.49], [4.54, 7.96, 6.9], [10.41, 5.27, 1.56], [5.15, 6.5, 0.35], [3.36, 4.15, 6.07], [7.26, 9.98, 8.36], [6.27, 5.36, 7.7], [7.26, 8.43, 0.27], [0.15, 0.71, 5.29], [9.53, 2.84, 1.42], [3.74, 5.79, 8.27], [7.76, 3.64, 5.79], [0.88, 5.41, 7.43], [6.85, 8.59, 3.32], [9.24, 1.23, 7.25], [1.31, 1.98, 1.14], [10.11, 10.19, 9.9], [4.17, 2.71, 0.79], [8.29, 10.18, 1.91], [9.11, 1.09, 3.36], [9.18, 5.89, 5.46], [4.44, 9.01, 0.24], [1.91, 0.03, 9.07], [3.55, 6.49, 4.78], [6.35, 6.9, 5.51], [5.45, 4.72, 4.75], [6.65, 9.98, 5.86], [3.95, 2.21, 8.99], [1.65, 7.21, 2.71], [2.48, 8.29, 8.78], [7.39, 3.41, 2.94], [3.08, 0.51, 0.38], [1.09, 9.47, 3.99], [7.65, 1.32, 5.25], [4.48, 10.21, 8.72], [2.41, 6.16, 0.17], [6.37, 0.99, 3.13], [6.08, 7.8, 8.97], [0.17, 6.95, 9.81], [6.45, 0.61, 0.2], [8.2, 7.21, 7.43], [4.62, 5.32, 2.51], [3.25, 9.36, 5.17], [9.19, 9.19, 4.63], [9.92, 8.18, 1.45], [9.1, 4.55, 8.19], [5.2, 4.37, 9.98], [2.5, 3.96, 2.03], [7.83, 5.69, 10.59], [7.54, 6.32, 2.44], [1.47, 8.96, 0.62], [0.0, 1.91, 9.48], [3.19, 0.74, 6.1], [1.67, 2.03, 3.67], [7.18, 3.14, 0.5], [3.06, 0.09, 3.02], [1.43, 4.84, 3.98], [5.47, 2.03, 6.33], [4.41, 8.02, 2.92], [10.7, 3.39, 6.3], [4.25, 2.6, 3.59]]}}, "density": {"method": "The volume that VASP's r²SCAN+rVV10 gave after the learned potential's quench.", "known_error": "It was 4% from the measured density (root mean square) in 45 oxide glasses and dense films.", "g_per_cm3": 8.08}, "thermal_conductivity": {"method": "Calculated by the harmonic theory of Allen and Feldman, in r²SCAN+rVV10 without spin, by our plane-wave PAW DFT code. That relaxed the cell's atoms again at its volume, to 0.003 eV/Å, and found its force constants by perturbation theory, at 500 eV and Γ. They were interpolated to 4×4×4 wavevectors, with the long-ranged forces of the Born charges. A mode's diffusivity sums its couplings to the others by the heat flux, and we gave that sum's delta function a Gaussian's standard deviation of 1.1 meV, which is four spacings of the lower half of the modes. The modes have Bose–Einstein statistics, and the structure is frozen at every temperature. Anharmonicity, the long free paths of sound waves, any electrons' heat and a film's interfaces are left out.", "known_error": "It usually reads low, and it failed its check on films. For about 55 bulk oxide glasses at room temperature, it gave a median 0.8 of the measured value, and 0.65 to 1.1 for eight in ten. About a quarter of those were measured as diffusivities, which we multiplied by our own heat capacities. For 19 oxide and nitride films the median was 0.8 too, but that range was 0.5 to 1.6, and it predicted the changes between one laboratory's films no better than assuming none. In–Zn and In–Ga–Zn oxides read 0.45 to 0.75, and no oxide of Hf or Zr could be checked. Other temperatures are nearly unchecked, and the cold values can be much lower still, as Si₃N₄'s was at 100 K.", "at_300_k_w_per_m_k": 0.792, "along_x_y_and_z_at_300_k_w_per_m_k": [0.797, 0.795, 0.785], "by_temperature_w_per_m_k": {"100 K": 0.393, "150 K": 0.539, "200 K": 0.651, "250 K": 0.732, "300 K": 0.792, "400 K": 0.868, "500 K": 0.912, "600 K": 0.938}}, "dielectric_response": {"method": "Perturbation theory in r²SCAN+rVV10 by our DFT code, on a shifted 2×2×2 mesh, with the ions' part from the harmonic modes at Γ. One soft mode can dominate that part in a cell.", "known_error": "These weren't themselves checked against measurements. In 356 oxide cells both constants were a median 2% above those of a method in VASP, whose static constant erred by about 25% against measured oxides. That one was 1.6 to 1.8 times too high for five of nine films with much La or Zr, and only 0.4 to 0.6 of the four highest measured constants, those of Nb₂O₅, SrTa₂O₆, LaLuO₃ and a bismuth borate.", "electronic_dielectric_constant": 4.6, "static_dielectric_constant": 22.2, "mean_born_charges_e": {"Bi": 4.31, "Hf": 5.15, "Nb": 5.68, "O": -2.5}}, "run_times": ["r²SCAN+rVV10 relaxation, perturbation theory with a field and Allen–Feldman sums in our DFT code (99 atoms): 720 s on 16 vCPUs (AMD EPYC)."]}